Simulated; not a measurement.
{"formula": "Ti2MnRh9", "space_group": "P4/mmm", "property": "orbital make-up of the electronic states", "method": {"name": "r²SCAN, with Löwdin's projections of the states", "program": "our DFT code", "known_error": "In our tests on 61 crystals, our DFT code and VASP agreed within 0.05 eV on a centre and 1 point on a share nine times in ten, but another choice of orbitals often changes a share by 10 to 60% of itself, and typically moves a centre by 0.1 eV, or by 0.3 for an early metal's d and 0.7 for a metal's p."}, "notes": ["Our DFT code projects the states on free atoms' orbitals, made orthogonal by Löwdin's method, and our own script averages over energy, so counts and shares are approximate.", "A shell's centre is the mean energy of the middle 80% of its filled states, over all its element's atoms, and its marks are the means around their 10% and 90% points. Its count includes its share of the bonds, so a formally empty shell has one too.", "Energies are from the Fermi level, and states are counted down to −12 eV, or −17 for Ti 3d. A shell may have gaps between its marks, so its centre is a mean and needn't be a level. Weight in a distant band can pull a mark far out, and the centre too.", "Densities of states are of both spins, and are converged to about 5%, except beside narrow peaks and in dips. Those at the Fermi level are averaged over about 0.1 eV, so beside a steep edge they take in its tail.", "The rest of the states lies in shells that aren't named, such as most elements' outer s, or in no orbital, as between the atoms. Most metals' empty p shells aren't projected on, so their neighbours' counts and shares take in part of that weight.", "The remaining notes are on the crystal's structure and ground state.", "r²SCAN can give a metal moments that are too large, or that the real one lacks, and can choose the wrong order."], "caution": "The crystal's structure or ground state is in some doubt; see the notes after the results.", "structure": {"cell": {"a": 3.814, "c": 11.443}, "sites": [["Ti", "2g", 0, 0, 0.3326], ["Mn", "1a", 0, 0, 0], ["Rh", "1c", 0.5, 0.5, 0], ["Rh", "2e", 0, 0.5, 0.5], ["Rh", "2h", 0.5, 0.5, 0.3334], ["Rh", "4i", 0, 0.5, 0.1661]], "relaxed_in": "r²SCAN", "starting_structure": "a calculated one from the Alexandria database"}, "values": {"filled_shells": {"Ti 3d": {"electrons_per_atom": 2.7, "centre_eV": -2.46, "lower_mark_eV": -4.9, "upper_mark_eV": -0.5}, "Mn 3d": {"electrons_per_atom": 5.5, "centre_eV": -2.84, "lower_mark_eV": -4.9, "upper_mark_eV": -0.8}, "Rh 4d": {"electrons_per_atom": 8.2, "centre_eV": -2.85, "lower_mark_eV": -5.0, "upper_mark_eV": -0.8}}, "states_at_the_fermi_level_per_eV_per_atom": 0.89, "mean_states_per_eV_per_atom_in_ranges_from_the_fermi_level": {"−1.5 to 0 eV": 1.29, "−0.3 to 0 eV": 0.88, "0 to 0.3 eV": 0.77, "0 to 1.5 eV": 0.61}, "shares_at_the_fermi_level_percent": {"Rh 4d": 66, "Ti 3d": 13, "Mn 3d": 6, "the rest": 16}, "states_at_the_fermi_level_per_eV_per_atom_of_its_element": {"Ti 3d": 0.69, "Mn 3d": 0.6, "Rh 4d": 0.78}}, "ground_state": {"method": "r²SCAN", "program": "our DFT code", "energy_above_hull_meV_per_atom": 0, "magnetic_order": "antiferromagnetic", "kind_of_order_is_decided_in_this_method": false}, "notes_on_the_results": {"notes": ["Within 1.5 eV of the Fermi level the density of states, per eV and atom and averaged over about 0.1 eV, is highest (1.75) at −1.05 eV. Within 1.5 eV of the Fermi level it is lowest (0.20) at +1.40 eV.", "The remaining notes are on the crystal's structure and ground state.", "The magnetic order is undecided, since the lowest states are too close to rank with confidence."]}, "run_times": {"this_property": ["Our DFT code, r²SCAN single point with density of states (24 atoms, 135 k-points, 918-point k-mesh for the density of states, spin-polarised): 5.5 min on 16 vCPUs (Intel Xeon)."]}}